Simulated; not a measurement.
{"material": "amorphous SiO₂/largely crystalline HfO₂ with an oxide layer of 50% Y and 50% Zr", "family": "dipole layers between amorphous silica and largely crystalline hafnia", "design": {"dopant": "Y", "codopant": "Zr", "share": 50}, "added_cations_1e14_per_cm2": {"Y": 3.63, "Zr": 3.63}, "method": "Learned potentials made this structure. NEP89 quenched the two films, and PET-MAD relaxed them, and then, with every mass set to 25 u, melted the middle of the stack at 5000 K, held it at 3200 K for 4.5 ps, cooled it to 1400 K in 9 ps and then to 100 K, and relaxed it. r²SCAN at 500 eV (PAW, Γ point, dipole correction) then relaxed it for up to 12 steps, towards 0.12 eV/Å. Atoms tagged 0 stayed where the potentials put them, and those tagged 2 moved as one body. The undoped stacks' and crystalline oxides' values were calculated beforehand in the DFT code, with the same PAW files. A threshold shift is the vacuum step of a blank, which is the same stack with a layer of HfO₂, less this stack's.", "check_against_measurements": "This method missed its check: for six elements, differences between mean shifts were 0.32 V off, where 0.25 was allowed and predicting no change gives 0.44. That supports a large change's direction, and not its size. The other quantities are unchecked. Measured with Y alone, in other stacks: −0.14 V for 0.1 nm of its oxide, and −0.22 V for 0.7 nm (Zheng et al., IEEE Transactions on Electron Devices, 2022). No measured shift was compared for Zr.", "limits": "There is no silicon channel, gate metal or fixed charge, and the layer was put at the interface by hand. The potentials have no explicit long-range electrostatics. PET-MAD's energies favour large dipoles more than r²SCAN's do, so it probably exaggerates differences between layers. The slab's free faces can set its gap. The melt's height is fixed by an assumed volume for each oxide, which the added thickness mostly repeats.", "note": "This is one small glass. Its step scatters from glass to glass by 0.6 to 1.2 V, depending on the layer, so only the mean of many is a prediction. A state's shares are as the DFT code divides it among the atoms, and another division would give other shares.", "zero_of_the_shifts": "The blank only adds HfO₂ to HfO₂, which should shift nothing, yet its vacuum step lies 0.26 ± 0.05 V from that of the stack with no layer, for an unknown cause. So the zero of these shifts is unsure by about that much, and those from the blank were mostly more negative than the measured ones.", "threshold_shift_of_all_cells_V": {"mean": -0.286, "standard_error": 0.068, "cells": 128, "mean_from_the_stack_with_no_layer": -0.021}, "r2SCAN": {"vacuum_step_hafnia_less_silica_eV": -1.141, "slab_gap_eV": 4.19, "highest_filled_state_shares": {"O": 0.95, "Si": 0.0, "Hf": 0.05, "Y": 0.0, "Zr": 0.0}, "lowest_empty_state_shares": {"O": 0.37, "Si": 0.01, "Hf": 0.3, "Y": 0.02, "Zr": 0.31}, "threshold_shift_V": -0.561, "largest_force_left_eV_per_angstrom": 0.111, "dopants": {"Y": {"effective_coordination_number": 5.8, "oxygen_bond_angstrom": 2.311, "share_of_its_oxygens_on_Si": 0.36, "share_of_its_oxygens_on_Hf": 0.64}, "Zr": {"effective_coordination_number": 4.95, "oxygen_bond_angstrom": 2.047, "share_of_its_oxygens_on_Si": 0.56, "share_of_its_oxygens_on_Hf": 0.44}}, "Si_O_Si_bridges": 42, "oxygens_on_one_Si": 12, "O_O_bonds": 0}, "structure_from_the_learned_potentials": {"cell_angstrom": [10.5, 10.5, 29.0], "elements": "O O O O O Si Si Si Si O Si Si O O O O O O O O Si Si O O Si Si O O O O Si O O Si Si O O Si O O Si Si Si Si O Si O O O O O O Si Si O O O Si O O O O O Si O O O O O Si O O Hf O Hf Hf Hf Hf O O O O O O O O O O O Hf O O O O O O O O O O O O O O Hf Hf Hf O O O O O Hf Hf Hf O O O O O Hf Hf Hf Hf Hf Hf O Hf O Hf Hf O O O O O Hf Hf O O Hf O O O Y O O O O O O O Zr Zr O O O Y Zr O Y Y O O O Zr", "tags": "0110100111100100111001010110001111000011111110111000011100000000001110012211112111212112212221211212122112122121212112121221222211221111212221121111111111111111111111", "positions_angstrom": [[1.5, 6.109, 8.628], [0.194, 0.62, 12.127], [8.73, 9.527, 12.186], [9.453, 1.032, 5.301], [7.789, 4.552, 15.081], [4.208, 8.184, 6.306], [9.647, 2.476, 6.096], [9.538, 5.545, 11.247], [1.86, 7.618, 13.806], [3.651, 9.464, 10.584], [7.476, 4.373, 9.602], [3.072, 6.487, 8.494], [7.533, 4.379, 7.997], [0.973, 2.482, 13.976], [8.498, 3.562, 5.682], [2.8, 2.696, 7.62], [2.134, 1.548, 9.843], [1.809, 3.662, 11.444], [5.77, 5.626, 12.585], [9.347, 2.106, 7.659], [7.524, 4.675, 6.411], [1.34, 1.126, 13.176], [7.769, 8.031, 7.74], [5.7, 0.707, 10.981], [6.704, 9.218, 7.77], [0.384, 7.203, 8.975], [8.298, 6.132, 12.177], [3.265, 4.152, 5.536], [8.193, 6.123, 6.026], [9.105, 8.671, 5.5], [2.717, 2.4, 11.095], [6.563, 8.003, 11.835], [9.178, 0.49, 9.851], [7.393, 8.873, 12.929], [9.963, 10.041, 5.812], [0.976, 9.902, 5.293], [5.645, 8.907, 6.584], [2.952, 1.328, 8.485], [7.974, 8.056, 14.223], [2.717, 1.347, 12.355], [6.749, 6.394, 11.627], [2.648, 8.178, 10.675], [9.196, 0.476, 11.486], [5.702, 2.355, 11.082], [9.917, 6.686, 10.165], [2.338, 2.895, 6.063], [6.044, 2.832, 12.599], [3.454, 6.893, 10.041], [6.756, 5.762, 10.125], [3.351, 7.867, 7.659], [0.69, 3.065, 5.931], [9.98, 10.101, 7.434], [4.397, 5.188, 6.174], [4.93, 10.228, 9.918], [5.914, 9.167, 9.201], [4.213, 2.869, 10.726], [5.934, 4.643, 5.971], [2.359, 10.478, 5.908], [3.961, 5.355, 7.742], [3.424, 9.337, 5.486], [2.252, 0.192, 7.54], [2.692, 1.472, 5.313], [4.458, 0.77, 8.748], [8.807, 7.499, 6.633], [10.143, 7.243, 7.496], [4.354, 6.725, 5.559], [1.281, 8.384, 9.739], [8.936, 4.323, 10.358], [6.69, 3.028, 10.007], [9.003, 0.622, 8.216], [7.481, 0.161, 7.786], [0.298, 7.952, 14.127], [3.826, 4.984, 23.278], [4.976, 3.233, 23.703], [8.398, 8.712, 19.628], [6.799, 6.913, 16.538], [2.099, 8.455, 19.461], [1.339, 3.364, 16.948], [10.226, 3.243, 23.707], [8.89, 6.707, 19.668], [1.725, 5.182, 17.796], [6.751, 3.301, 20.08], [2.534, 3.241, 23.654], [3.794, 3.462, 18.793], [5.296, 4.985, 21.889], [10.167, 2.206, 17.425], [1.293, 6.624, 20.03], [5.295, 8.486, 21.887], [10.222, 10.242, 23.702], [8.587, 3.238, 16.473], [7.78, 10.24, 23.652], [7.822, 8.49, 21.695], [5.297, 1.488, 21.884], [5.806, 2.582, 15.183], [2.531, 10.238, 23.65], [5.038, 7.944, 17.073], [2.039, 1.342, 17.855], [2.575, 1.493, 21.695], [1.39, 10.458, 19.978], [2.573, 8.492, 21.69], [8.894, 6.912, 16.41], [4.973, 10.237, 23.7], [4.97, 6.735, 23.702], [7.032, 2.3, 17.51], [2.751, 4.993, 19.595], [1.161, 10.243, 22.177], [3.037, 1.584, 19.589], [7.824, 4.989, 21.697], [10.222, 6.739, 23.703], [0.018, 4.314, 15.753], [7.779, 6.743, 23.653], [3.777, 9.57, 19.413], [6.414, 3.237, 22.177], [6.935, 1.436, 19.335], [1.164, 3.243, 22.179], [5.265, 5.939, 15.424], [10.339, 8.747, 18.863], [7.826, 1.492, 21.696], [4.963, 1.317, 18.787], [7.783, 3.24, 23.654], [0.094, 0.39, 18.361], [3.824, 8.486, 23.275], [9.074, 8.49, 23.28], [4.727, 2.261, 16.903], [6.41, 6.736, 22.178], [9.077, 4.989, 23.281], [2.53, 6.742, 23.646], [3.829, 1.486, 23.278], [0.326, 10.073, 16.565], [7.541, 5.159, 19.474], [6.412, 10.238, 22.177], [0.045, 8.492, 21.89], [8.267, 1.567, 12.189], [3.715, 6.818, 19.163], [2.169, 8.319, 17.425], [1.634, 3.2, 20.042], [9.078, 1.492, 23.282], [5.285, 8.277, 19.061], [0.047, 1.495, 21.891], [2.575, 4.987, 21.693], [1.159, 6.741, 22.174], [8.733, 0.346, 19.109], [7.241, 8.368, 18.064], [0.045, 4.991, 21.889], [9.724, 9.755, 14.757], [1.412, 10.473, 14.307], [3.163, 3.354, 16.191], [4.029, 0.551, 16.206], [2.912, 8.344, 14.856], [8.591, 1.464, 15.139], [6.49, 5.544, 17.829], [2.025, 6.086, 14.368], [1.708, 4.24, 13.357], [2.427, 9.933, 16.086], [8.948, 4.502, 18.151], [2.255, 7.882, 12.239], [6.356, 6.844, 20.128], [9.318, 6.065, 14.409], [7.069, 1.501, 13.85], [0.038, 5.286, 12.493], [3.404, 6.636, 16.413], [10.254, 6.412, 18.054], [3.628, 4.058, 13.568], [6.59, 10.109, 13.604], [6.527, 9.955, 20.047], [5.443, 4.397, 14.101]]}, "structure_after_r2SCAN": {"cell_angstrom": [10.5, 10.5, 29.0], "elements": "O O O O O Si Si Si Si O Si Si O O O O O O O O Si Si O O Si Si O O O O Si O O Si Si O O Si O O Si Si Si Si O Si O O O O O O Si Si O O O Si O O O O O Si O O O O O Si O O Hf O Hf Hf Hf Hf O O O O O O O O O O O Hf O O O O O O O O O O O O O O Hf Hf Hf O O O O O Hf Hf Hf O O O O O Hf Hf Hf Hf Hf Hf O Hf O Hf Hf O O O O O Hf Hf O O Hf O O O Y O O O O O O O Zr Zr O O O Y Zr O Y Y O O O Zr", "tags": "0110100111100100111001010110001111000011111110111000011100000000001110012211112111212112212221211212122112122121212112121221222211221111212221121111111111111111111111", "positions_angstrom": [[1.5, 6.109, 8.628], [-0.089, 0.764, 12.286], [8.483, 9.635, 12.162], [9.453, 1.032, 5.301], [7.431, 4.487, 14.745], [4.208, 8.184, 6.306], [9.647, 2.476, 6.096], [9.383, 5.582, 11.16], [1.622, 7.618, 13.683], [3.609, 9.458, 10.566], [7.306, 4.408, 9.567], [3.072, 6.487, 8.494], [7.533, 4.379, 7.997], [0.972, 2.484, 14.18], [8.498, 3.562, 5.682], [2.8, 2.696, 7.62], [2.017, 1.444, 9.786], [1.439, 3.526, 11.371], [5.648, 5.707, 12.435], [9.347, 2.106, 7.659], [7.524, 4.675, 6.411], [1.194, 1.166, 13.226], [7.769, 8.031, 7.74], [5.562, 0.771, 10.968], [6.704, 9.218, 7.77], [0.378, 7.2, 8.95], [8.152, 6.288, 12.008], [3.265, 4.152, 5.536], [8.193, 6.123, 6.026], [9.105, 8.671, 5.5], [2.476, 2.365, 11.034], [6.355, 8.094, 11.658], [9.156, 0.509, 9.848], [7.097, 8.948, 12.82], [9.963, 10.041, 5.812], [0.976, 9.902, 5.293], [5.645, 8.907, 6.584], [2.952, 1.328, 8.485], [7.649, 8.103, 14.1], [2.519, 1.358, 12.332], [6.592, 6.493, 11.469], [2.601, 8.182, 10.632], [8.994, 0.578, 11.468], [5.464, 2.42, 10.953], [9.865, 6.668, 10.08], [2.338, 2.895, 6.063], [5.806, 2.942, 12.435], [3.441, 6.898, 10.037], [6.604, 5.836, 9.98], [3.351, 7.867, 7.659], [0.69, 3.065, 5.931], [9.98, 10.101, 7.434], [4.397, 5.188, 6.174], [4.89, 10.217, 9.913], [5.904, 9.185, 9.196], [3.951, 2.873, 10.613], [5.934, 4.643, 5.971], [2.359, 10.478, 5.908], [3.961, 5.355, 7.742], [3.424, 9.337, 5.486], [2.252, 0.192, 7.54], [2.692, 1.472, 5.313], [4.458, 0.77, 8.748], [8.807, 7.499, 6.633], [10.143, 7.243, 7.496], [4.354, 6.725, 5.559], [1.253, 8.397, 9.682], [8.726, 4.33, 10.371], [6.426, 3.101, 9.866], [9.003, 0.622, 8.216], [7.481, 0.161, 7.786], [0.044, 7.942, 13.907], [3.377, 4.928, 22.946], [4.527, 3.177, 23.371], [7.995, 8.655, 19.32], [6.42, 7.034, 16.241], [1.6, 8.39, 19.151], [0.998, 3.247, 16.409], [9.777, 3.187, 23.375], [8.439, 6.658, 19.341], [1.297, 5.005, 17.474], [6.303, 3.267, 19.755], [2.085, 3.185, 23.322], [3.425, 3.399, 18.532], [4.848, 4.928, 21.557], [9.822, 2.216, 17.093], [0.837, 6.543, 19.697], [4.847, 8.43, 21.554], [9.774, 10.186, 23.37], [8.2, 3.217, 16.206], [7.332, 10.184, 23.32], [7.374, 8.434, 21.363], [4.848, 1.432, 21.552], [5.492, 2.617, 14.95], [2.083, 10.182, 23.317], [4.594, 8.018, 16.815], [1.68, 1.303, 17.495], [2.127, 1.437, 21.362], [0.949, 10.44, 19.65], [2.125, 8.436, 21.358], [8.491, 6.85, 16.19], [4.524, 10.18, 23.367], [4.522, 6.678, 23.369], [6.653, 2.267, 17.237], [2.302, 4.891, 19.262], [0.713, 10.187, 21.844], [2.629, 1.52, 19.269], [7.376, 4.933, 21.365], [9.773, 6.683, 23.371], [-0.394, 4.367, 15.446], [7.331, 6.687, 23.32], [3.278, 9.559, 19.032], [5.966, 3.181, 21.845], [6.523, 1.391, 19.054], [0.716, 3.187, 21.846], [4.935, 6.061, 15.125], [9.929, 8.71, 18.592], [7.377, 1.436, 21.364], [4.576, 1.265, 18.501], [7.334, 3.184, 23.322], [-0.331, 0.393, 18.067], [3.375, 8.43, 22.943], [8.626, 8.433, 22.948], [4.407, 2.282, 16.655], [5.962, 6.68, 21.846], [8.629, 4.933, 22.949], [2.081, 6.685, 23.313], [3.38, 1.43, 22.946], [-0.002, 10.037, 16.339], [7.071, 5.13, 19.135], [5.964, 10.182, 21.845], [-0.403, 8.436, 21.558], [7.994, 1.672, 12.025], [3.281, 6.744, 18.83], [1.704, 8.166, 17.164], [1.214, 3.119, 19.733], [8.629, 1.436, 22.949], [4.832, 8.274, 18.785], [-0.401, 1.439, 21.558], [2.126, 4.93, 21.36], [0.711, 6.684, 21.842], [8.306, 0.306, 18.779], [6.812, 8.39, 17.772], [-0.403, 4.934, 21.556], [9.503, 9.781, 14.481], [1.248, 10.42, 14.221], [2.952, 3.515, 15.911], [3.728, 0.584, 15.936], [2.657, 8.326, 14.729], [8.273, 1.441, 14.91], [6.09, 5.576, 17.463], [1.766, 6.082, 14.249], [1.518, 4.276, 13.248], [2.187, 9.875, 15.994], [8.505, 4.436, 17.873], [2.113, 7.865, 12.148], [5.907, 6.806, 19.8], [9.01, 6.047, 14.232], [6.737, 1.531, 13.653], [-0.158, 5.291, 12.413], [3.068, 6.536, 16.258], [9.863, 6.278, 17.777], [3.413, 4.17, 13.189], [6.22, 10.138, 13.45], [6.083, 9.904, 19.738], [5.213, 4.474, 13.916]]}, "run_times": ["melt and quench of 2 cells with the learned potential PET-MAD, 64 runs (166 atoms): 2,063 to 6,118 s each on 4 vCPUs (AMD EPYC, Intel Xeon).", "r²SCAN relaxation, 128 runs (166 atoms): 125 to 1,102 s each on 16 vCPUs (AMD EPYC, Intel Xeon).", "HSE06 single point, 4 runs (166 atoms): 423 to 1,475 s each on 16 vCPUs (AMD EPYC, Intel Xeon)."]}